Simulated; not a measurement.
{"property": "binding of a point defect to a dislocation", "host": "SiC", "host_structure": "4H", "dislocation": "basal 30° Shockley partial", "burgers_vector": "1/3⟨1-100⟩, 1.78 Å long", "line": "⟨11-20⟩", "glide_plane": "(0001)", "core": "Si core", "form": "glide set, with its core atoms paired along the line", "defect": "Si in place of C", "series": ["Substitutes for C, and its vacancy, at the basal 30° Shockley partial (Si core) in 4H-SiC, by defect", "Si in place of C at the dislocations of 4H-SiC, by dislocation"], "definition": "The defect's energy in the perfect crystal less that at its best place found at the core, each over the same cell without it, so that a positive value means attraction. The defect is defined by the atoms added and removed, and may take any shape. The main value has the Fermi level at the middle of each method's own gap, and on each side the charge that HSE06 makes stable there, among those found. The cores' own bands keep their filling.", "cell": "A periodic cell of 896 atoms, 12.3 Å long along the line, has two straight dislocations of opposite sign, joined by a ribbon of single Shockley stacking fault. Each lies 17 Å from the nearest other, and the cell was strained to cancel its mean stress, except along the line. The two cores are chemically unlike. One dislocation takes the defect.", "method": "Plane-wave PAW DFT in our DFT code, at 0 K, with no vibrations or spin–orbit coupling. Every run has a cutoff of 330 eV (the middle of its fade, and below the program's default for many elements) and Gaussian smearing of 0.01 eV. r²SCAN relaxed the structures, at its own lattice. The values in HSE06 and a dielectric-dependent r²SCAN hybrid (15.1% exact exchange, which is 1/ε∞ in r²SCAN) are single points on those. Each supercell's energy follows our DFT code's search for lower electronic states, magnetic ones included. The reference is a perfect supercell of 896 atoms with the same length along the line. Forces are under 0.02 eV/Å, at the k-point (¼, ¼, ¼). Charged cells have Kumagai and Oba's correction, with r²SCAN's static permittivity (a mean of 10.0), and the two cells are aligned by the potential at the atoms farthest from the cores. A charge counts only where our own test finds its carriers bound to the defect, and not spread through the cell or along a core. A carrier that only a hybrid's own relaxation would trap is missed.", "search": "At the core the learned potential PET-MAD made 68 relaxations, from unlike sites and from random leaps. At each charge of the main search another learned potential relaxed 46 starts. DFT relaxed 22 structures: the lowest of those and some sites picked for their strain or bonding, and at other charges its own lowest and some with a bond opened. The perfect crystal was searched likewise, with 10 in DFT.", "known_errors": "This kind of calculation missed its small check against measurements. In Si, r²SCAN binds neutral O 44% and neutral B 90% more strongly than measured, and neutral Au 53% more weakly, though measurements average over sites. A weaker check of sites, mostly against images of nitride alloys, passed with 9 of 10: in eight cases in GaN, AlN and diamond (four from one experiment) r²SCAN puts the solute on the observed side of the core, as its size alone would, and in GaN it picks the dislocation that gathers more Al, but not the one that gathers more Mg. Binding energies in other hosts, and the charge levels, are unchecked. In 15 repeats, a cell with 1.8 times the atoms changed r²SCAN's binding by 0.025 eV (3%) on average, and by up to 0.08 eV (20%) for a charged dopant in GaAs. In 5, a longer line changed it by 0.016 eV (1%) on average. In 29 random cases, two searches from different seeds, one twice as wide and neither with exchanges of atoms, gave main values within 0.05 eV in 25. For a vacancy and an interstitial in SiC they differed by 0.6 and 0.7 eV (19 and 66%). In 6 cases the energy at some charge differed by over 0.1 eV, so the other charges and the levels are less sure. On 67 bindings in 14 semiconductors, r²SCAN in VASP differed by 0.024 eV (2%) on average, and at most by 0.18 eV (43%), for Cu in InP. That leaves out five in which VASP ended in another spin state, and those in which it gave no value. In 58 tests of r²SCAN, PBEsol and RPBE on small cells, these settings gave forces within 0.5% of those at 600 eV with the default cores.", "charge": {"at_the_core": 0, "in_the_perfect_crystal": 0}, "binding_energy_eV": {"r²SCAN": 1.41, "HSE06": 1.41, "dielectric-dependent r²SCAN hybrid": 1.44}, "agreement": "All find attraction. They span 0.03 eV, or 2% of their mean size.", "by_charge": {"+2": {"r²SCAN at the core": "5 Si at 2.17–2.60 Å, 0.0 μB, but not stable while the clean core is neutral, so the core itself may hold these carriers", "r²SCAN in the perfect crystal": "leaves holes in a band"}, "+1": {"r²SCAN at the core": "4 Si at 2.21–2.24 Å, 1.0 μB, but not stable while the clean core is neutral, so the core itself may hold these carriers", "r²SCAN in the perfect crystal": "4 Si at 2.16–2.21 Å, 1.0 μB"}, "0": {"r²SCAN at the core": "4 Si at 2.14–2.22 Å, 0.0 μB", "r²SCAN in the perfect crystal": "4 Si at 2.15 Å, 0.0 μB", "binding_eV": {"r²SCAN": 1.41, "HSE06": 1.41}}, "−2": {"r²SCAN at the core": "leaves electrons in a band", "r²SCAN in the perfect crystal": "leaves electrons in a band"}}, "charge_levels": {"about": "Transitions between the charges that count, in eV above the perfect crystal's valence edge, so with no shallow, hydrogen-like ones. HSE06 has only the charges that r²SCAN makes stable in or near its gap, at the core or in the crystal. The core's are given only within the window in which the clean core stays neutral, as judged by the clean array's bands and by opening a bond to trap two carriers.", "r²SCAN": {"crystal's_gap": 2.61, "in_the_perfect_crystal": {"+1/0": 0.07}, "window": [0.44, 2.44], "at_the_core": "none found", "binding_eV_with_the_Fermi_level_at_the_window's_ends": [1.41, 1.41]}, "HSE06": {"crystal's_gap": 3.14, "in_the_perfect_crystal": {"+1/0": 0.29}, "window": [0.72, 2.96], "at_the_core": "none found", "binding_eV_with_the_Fermi_level_at_the_window's_ends": [1.41, 1.41]}}, "by_place": {"about": "r²SCAN's binding at each unlike place that it relaxed, with the charge 0 there and in the perfect crystal. The crystal has hexagonal and cubic sites, and the reference is the lower, so a place of the other sort includes their difference.", "columns": ["x from the core's middle (Å)", "y", "the clean site's volume (% over the crystal's)", "nearest atoms", "binding (eV)"], "rows": [[-0.3, -2.8, 7.5, "4 Si at 2.14–2.22 Å", 1.41], [-0.3, -2.8, 7.4, "4 Si at 2.14–2.21 Å", 1.25], [1.5, -0.4, 6.8, "4 Si at 2.14–2.22 Å", 0.72], [-1.4, -0.4, 4.9, "4 Si at 2.15–2.22 Å", 0.72], [-6.6, -10.5, -0.5, "4 Si at 2.15–2.16 Å", 0.12, "between the dislocations"], [1.0, 4.7, -3.8, "4 Si at 2.13–2.15 Å", -0.58]]}, "structures_in_r²SCAN": {"about": "Of the main states. Atoms are given in Å from the guest, with z along the line, and at the core y normal to (0001). The crystal's nearest neighbours are 1.89 Å apart. A Löwdin charge depends on its basis, and suits only a comparison of the two places.", "clean_core": {"period_ang": 6.16, "in_6.16_ang_of_line": {"rings_of_3_4_5_or_7_atoms": {"5": 3}, "atoms_without_their_four_usual_neighbours": {"Si bonded to 3 C and 1 Si": 2}}, "shortest_and_longest_bonds_ang": {"Si–C": [1.83, 1.99], "Si–Si": [2.36, 2.36]}, "least_and_greatest_bond_angle_deg": [91, 124]}, "at_the_core": {"ang_from_the_core's_middle": 2.8, "side": "away from the extra half-plane (stretched)", "clean_site's_Voronoi_volume_percent_over_the_crystal's": 7.5, "clean_site's_neighbours": {"Si": 4}, "electron's_potential_energy_at_the_clean_site_over_the_far_atoms'_eV": -0.31, "nearest_atoms": "4 Si at 2.14–2.22 Å", "ang_off_its_site": 0.09, "host_atoms_that_moved_over_0.3_bonds": 0, "Lowdin_charge_e": -0.24, "moment_added_to_the_cell_muB": 0.0, "atoms": ["Si 0.00 0.00 0.00", "Si -1.12 0.62 1.72", "Si 2.07 0.61 0.46", "Si -0.04 -2.21 0.16", "Si -1.18 0.63 -1.77", "C 2.78 -0.13 -1.15", "C -1.21 2.47 1.27", "C -0.06 -0.05 -3.08", "C -0.99 -2.70 -1.42", "C -0.05 -0.07 3.21", "Si 1.78 0.53 -2.66", "C -2.86 -0.12 1.55", "C 1.78 -2.72 0.31", "Si 0.40 3.20 0.62", "C -2.88 -0.13 -1.61", "C 2.11 2.46 0.73", "C -0.97 -2.69 1.71"]}, "in_the_perfect_crystal": {"nearest_atoms": "4 Si at 2.15 Å", "ang_off_its_site": 0.02, "host_atoms_that_moved_over_0.3_bonds": 0, "Lowdin_charge_e": -0.21, "moment_added_to_the_cell_muB": 0.0, "relaxation_volume_from_the_cell's_pressure_ang3": 15.7, "atoms": ["Si 0.00 0.00 0.00", "Si -1.02 0.74 1.74", "Si -1.02 0.74 -1.74", "Si 0.00 -2.15 0.00", "Si 2.02 0.74 0.00", "C 0.91 -2.56 1.58", "C 0.91 -2.56 -1.58", "C 0.00 0.02 -3.15", "C 0.00 0.02 3.15", "C -1.83 -2.56 0.00", "Si 0.00 3.16 0.00", "C 2.74 0.02 -1.58", "C 2.74 0.02 1.58", "C -2.74 0.02 -1.58", "C -2.74 0.02 1.58", "C 1.82 2.61 0.00", "C -0.92 2.61 1.58", "C -0.92 2.61 -1.58"]}}, "run_times": ["r²SCAN relaxation of the host alone in the dipole's cell, with a search for lower electronic states, in our DFT code (896 atoms): 552 s on 32 vCPUs (AMD EPYC).", "a search of a defect's sites and shapes, with the learned potential PET-MAD, 2 runs (896 atoms): 319 to 353 s each on 16 vCPUs (AMD EPYC).", "r²SCAN relaxation of the defect in the dipole's cell, with a search for lower electronic states, in our DFT code, 22 runs (896 atoms): 32 to 232 s each on one H100.", "relaxations with a learned potential, and not DFT, 8 runs (896 atoms): 8 to 20 s each on one shared H100.", "r²SCAN relaxation of the host after the guest has left, in the dipole's cell, with a search for lower electronic states, in our DFT code (896 atoms): 39 s on one H100.", "HSE06 single point of the defect in the dipole's cell, with a search for lower electronic states, in our DFT code, 2 runs (896 atoms): 60 to 61 s each on one H100.", "HSE06 single point of the host alone in the dipole's cell, with a search for lower electronic states, in our DFT code (896 atoms): 57 s on one H200.", "r²SCAN relaxation of carriers that the clean core traps, in the dipole's cell, with a search for lower electronic states, in our DFT code, 2 runs (896 atoms): 548 to 551 s each on 32 vCPUs (AMD EPYC).", "HSE06 single point of carriers that the clean core traps, in the dipole's cell, with a search for lower electronic states, in our DFT code (896 atoms): 56 s on one H200.", "dielectric-dependent r²SCAN hybrid single point of the defect in the dipole's cell, with a search for lower electronic states, in our DFT code (896 atoms): 84 s on one H100.", "dielectric-dependent r²SCAN hybrid single point of the host alone in the dipole's cell, with a search for lower electronic states, in our DFT code (896 atoms): 78 s on one H200.", "r²SCAN relaxation of the host alone in the perfect supercell, with a search for lower electronic states, in our DFT code (896 atoms): 455 s on 32 vCPUs (AMD EPYC).", "r²SCAN relaxation of the defect in the perfect supercell, with a search for lower electronic states, in our DFT code, 10 runs (896 atoms): 30 to 214 s each on one H100.", "HSE06 single point of the defect in the perfect supercell, with a search for lower electronic states, in our DFT code, 2 runs (896 atoms): 68 to 79 s each on one H100.", "HSE06 single point of the host alone in the perfect supercell, with a search for lower electronic states, in our DFT code (896 atoms): 61 s on one H200.", "dielectric-dependent r²SCAN hybrid single point of the defect in the perfect supercell, with a search for lower electronic states, in our DFT code (896 atoms): 86 s on one H100.", "dielectric-dependent r²SCAN hybrid single point of the host alone in the perfect supercell, with a search for lower electronic states, in our DFT code (896 atoms): 88 s on one H100."]}